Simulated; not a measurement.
{"formula": "Y6IrBi2", "space_group": "P-62m", "property": "magnetic ordering temperature, exchange couplings and magnons", "method": {"name": "r²SCAN linear response, with a classical Monte Carlo", "program": "The DFT code and UppASD 6.0.2"}, "notes": ["The spins are turned slightly, with all the electrons free to relax, and the energy is mapped on E = −Σ J e·e over pairs of unit vectors, so a positive J favours parallel spins.", "The model leaves out anisotropy, which can hold a collinear order against a small gain.", "The Curie–Weiss temperature is much rougher than an ordering temperature, and can have the wrong sign where couplings compete.", "A coupling's neighbours are the number of such pairs that an atom of its first site has, on average.", "An element's sites are numbered as they come in the structure.", "The values leave out spin–orbit coupling.", "The remaining notes are on the crystal's structure and ground state.", "r²SCAN+rVV10 can give a metal moments that are too large, or that the real one lacks, and can choose the wrong order."], "caution": "Some of these results are doubtful; see the notes after them.", "structure": {"cell": {"a": 8.343, "c": 4.17}, "sites": [["Y", "3f", 0.3947, 0, 0], ["Y", "3g", 0.7623, 0, 0.5], ["Ir", "1a", 0, 0, 0], ["Bi", "2d", "1/3", "2/3", 0.5]], "relaxed_in": "r²SCAN+rVV10", "starting_structure": "a calculated one from the Alexandria database"}, "values": {"curie_temperature_K": null, "mean_field_temperature_K": null, "curie_weiss_temperature_K": 316, "model_keeps_the_order": false, "magnon_bandwidth_meV": null, "mean_spins_with_what_they_induce_μB": {"Y1": 1.1}, "chief_couplings": [{"pair": "Y1–Y1", "distance_Å": 4.17, "neighbours": 2, "J_meV": 27.6}, {"pair": "Y1–Y1", "distance_Å": 4.44, "neighbours": 4, "J_meV": 6.7}, {"pair": "Y1–Y1", "distance_Å": 5.7, "neighbours": 2, "J_meV": -11.9}, {"pair": "Y1–Y1", "distance_Å": 6.09, "neighbours": 8, "J_meV": 2.4}, {"pair": "Y1–Y1", "distance_Å": 7.07, "neighbours": 4, "J_meV": -2.3}, {"pair": "Y1–Y1", "distance_Å": 8.34, "neighbours": 2, "J_meV": -4.5}, {"pair": "Y1–Y1", "distance_Å": 8.34, "neighbours": 4, "J_meV": 0.7}, {"pair": "Y1–Y1", "distance_Å": 8.34, "neighbours": 2, "J_meV": -0.5}]}, "ground_state": {"method": "r²SCAN+rVV10", "program": "dft", "energy_above_hull_meV_per_atom": 18, "magnetic_order": "ferromagnetic"}, "notes_on_the_results": {"notes": ["In this calculation it is a metal. The moments on Y2 (0.42 μB) and Bi (0.14 μB) count as induced, and not as spins. Induced moments are by Hirshfeld's partitioning.", "All of one atom's couplings add up to: Y1 +81.8 meV. The model fades them out between 12 and 24 Å, and each sum is of the faded ones, though the chief couplings are given whole. Couplings that aren't listed change these sums markedly.", "Cooled in UppASD, the model ends in a spiral or canted state, 1.6 meV per spin below this order. That gain is 3.7% of the cooled state's energy. In that state the Y1–Y1 pairs at 4.44 Å that are parallel in this order have a mean cosine of +0.70, and the Y1–Y1 pairs at 5.70 Å that are parallel in this order have a mean cosine of +0.12.", "In a classical Monte Carlo (UppASD) the cooled state orders at 135 K, against 330 K in mean field. Since that state isn't the collinear order that was calculated, neither of its temperatures is given as a value. Couplings from small turns may not hold so far from the calculated order, so they suggest only that turning some spins would lower it. Moments this small change their size as they turn, which the model leaves out, so the temperatures may be wrong by a factor of two or more.", "The response is on a k-mesh of 432 points, with a smearing of 0.1 eV.", "A metal's distant couplings converge slowly. In our test on 142 metals of up to 16 atoms, by the force theorem, a k-mesh 1.5 times as fine, with the couplings faded out by 36 Å, changed the mean-field temperature by a median 1%. It changed those stiffnesses and magnon speeds that we would give as values by a median 3%, and one in ten by over 14%, and it reversed the order's stability against small turns in 9 of the metals."]}, "run_times": {"this_property": ["r²SCAN single point (9 atoms, 112 k-points, spin-polarised, light settings): 19 s on 4 vCPUs (AMD EPYC).", "r²SCAN single point with exchange couplings (9 atoms, 432 k-points, spin-polarised): 17 min on 60 vCPUs (Intel Xeon).", "UppASD, classical Heisenberg Monte Carlo temperature scan with the model's ground state (3 spins and 1,038 couplings per cell, supercells of some thousands of spins): 11 min on 2 vCPUs (AMD EPYC).", "Together these used 17 vCPU-hours."]}}